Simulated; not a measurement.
{"formula": "C15H13Br2ClN2O3", "space_group": "P-1", "property": "effective masses", "method": {"name": "r²SCAN+rVV10 without spin–orbit coupling or phonons, as the bare bands' conductivity masses, averaged over each edge's carriers at 300 K", "program": "The DFT code and BoltzTraP2 26.3.1"}, "notes": ["A carrier's mass is the harmonic mean over directions.", "The distance to the next band is the least at one k-point, among the states within 0.1 eV of the edge.", "Coordinates of k are in the reciprocal axes of the conventional cell.", "The remaining notes are on the crystal's structure and ground state.", "In a crystal of molecules, the gap in r²SCAN+rVV10 was typically 35 to 45% narrower than by G₀W₀ in our tests."], "values": {"electron_mass_mₑ": 3.2, "electron_masses_by_direction_mₑ": {"at 19° from c": 1.3, "at 20° from the normal to the ac plane": 7.6, "at 7° from the normal to the bc plane": 45}, "electron_density_of_states_mass_mₑ": 5.4, "effective_density_of_conduction_states_at_300_K_per_cm3": 3.1e+20, "conduction_bottom_at": "zone-boundary point k = (0, 0.5, −0.5)", "distance_to_the_next_conduction_band_eV": 0.18, "hole_mass_mₑ": 4.7, "hole_masses_by_direction_mₑ": {"at 20° from the normal to the ac plane": 2.3, "at 10° from a": 5.4, "at 6° from the normal to the ab plane": 33}, "hole_density_of_states_mass_mₑ": 4.4, "effective_density_of_valence_states_at_300_K_per_cm3": 2.3e+20, "valence_top_at": "zone-boundary point k = (0.5, 0, 0)", "distance_to_the_next_valence_band_eV": 0.03}, "structure": {"cell": {"a": 8.834, "b": 8.936, "c": 11.16, "alpha": 97.29, "beta": 111.64, "gamma": 99.88}, "sites": [["C", "2i", 0.0374, 0.0704, 0.2108], ["C", "2i", 0.0569, 0.5744, 0.227], ["C", "2i", 0.0528, 0.1615, 0.1224], ["C", "2i", 0.0833, 0.3902, 0.4155], ["C", "2i", 0.0777, 0.6071, 0.6767], ["C", "2i", 0.1002, 0.297, 0.5144], ["C", "2i", 0.0855, 0.51, 0.7665], ["C", "2i", 0.1828, 0.0525, 0.3086], ["C", "2i", 0.1801, 0.9632, 0.4112], ["C", "2i", 0.213, 0.5671, 0.3165], ["C", "2i", 0.2082, 0.2334, 0.1277], ["C", "2i", 0.2275, 0.4792, 0.4116], ["C", "2i", 0.3403, 0.1245, 0.3157], ["C", "2i", 0.3522, 0.2136, 0.2249], ["C", "2i", 0.4065, 0.0695, 0.8584], ["H", "2i", 0.0468, 0.645, 0.1538], ["H", "2i", 0.0859, 0.1196, 0.6714], ["H", "2i", 0.0864, 0.9811, 0.796], ["H", "2i", 0.2247, 0.304, 0.589], ["H", "2i", 0.1846, 0.7505, 0.6056], ["H", "2i", 0.2162, 0.3054, 0.058], ["H", "2i", 0.314, 0.036, 0.6633], ["H", "2i", 0.3491, 0.4756, 0.4828], ["H", "2i", 0.3977, 0.1489, 0.9369], ["H", "2i", 0.3664, 0.9496, 0.8666], ["H", "2i", 0.4511, 0.1091, 0.3929], ["H", "2i", 0.4743, 0.2698, 0.2304], ["H", "2i", 0.4632, 0.9087, 0.1307], ["O", "2i", 0.219, 0.6916, 0.679], ["O", "2i", 0.3012, 0.0989, 0.7359], ["O", "2i", 0.3092, 0.9661, 0.5064], ["N", "2i", 0.0288, 0.8759, 0.3971], ["N", "2i", 0.0341, 0.7905, 0.489], ["Br", "2i", 0.2993, 0.494, 0.8816], ["Br", "2i", 0.4078, 0.6775, 0.303], ["Cl", "2i", 0.128, 0.8126, 0.997]], "relaxed_in": "r²SCAN+rVV10", "starting_structure": "a measured one from the Crystallography Open Database"}, "ground_state": {"method": "r²SCAN+rVV10", "program": "dft", "energy_above_hull_meV_per_atom": 316, "magnetic_order": "none"}, "notes_on_the_results": {"notes": ["The remaining notes are on the crystal's structure and ground state.", "Its volume ends 7% smaller than in the measured structure from which it began. The calculation leaves out thermal and zero-point expansion."], "on_the_method": {"known_error": "We have no test on crystals of molecules or on bands as narrow as its electrons' and holes', whose masses depend strongly on the functional, and whose real carriers often hop as small polarons."}}, "run_times": {"this_property": ["r²SCAN+rVV10 single point with band energies, 5 runs (72 atoms, 12 k-points): from 19 s (bands at 42 k-points) to 72 s (bands at 320 k-points) on 16 vCPUs (AMD EPYC), summing to 4.2 min.", "BoltzTraP2, band interpolation and Boltzmann transport (72 atoms, 4 bands, 556 irreducible k-points): 5 s on 4 vCPUs (AMD EPYC).", "Together these used 68 vCPU-minutes."]}}